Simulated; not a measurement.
{"title": "Selective deposition: binding and first reactions of RuO₄ [ruthenium tetroxide] on amorphous Si₂N₂O with 1.7 NH₂, 3.4 OH and 3.4 NH per nm²", "notation": "A star marks what is bound to the surface.", "series": [{"series": "Selective deposition: RuO₄ [ruthenium tetroxide] on each surface", "what_changes": "the surface"}, {"series": "Selective deposition: each precursor on amorphous Si₂N₂O with 1.7 NH₂, 3.4 OH and 3.4 NH per nm²", "what_changes": "the precursor"}], "method": {"slab": "The slab was cut from a glass that learned NEP potentials quenched from the melt, and that r²SCAN+rVV10 relaxed to zero stress. Its lower part is held, and the cut bonds there are capped with H. The learned PET-MAD-S 1.6 annealed both the glass and the slab's top, and r²SCAN+rVV10 then chose among several forms. For this record DFT relaxed all but the 43 held atoms of the slab's 115 (Si₃₅N₃₈H₂₄O₁₈), in a periodic cell of 10.92 by 10.79 Å at 90° (1.18 nm²) that is 30 Å high.", "dft": "Plane-wave PAW DFT, with a cutoff of 540 eV (around which the plane waves fade out), the Γ point alone, Gaussian smearing of 0.01 eV and a dipole correction. Each gas is one molecule in a box, at the same cutoff. Structures were converged on r²SCAN+rVV10's own forces, to 0.03 eV/Å unless a doubt says otherwise, by our optimiser, in which a learned potential only chooses the next point. Each energy is then a single point with a search for lower electronic states, magnetic ones included. The values in HSE06-D3(BJ), optB88-vdW and rev-vdW-DF2 are such single points on r²SCAN+rVV10's structures, and not those methods' own minima or saddles. ωB97M-V was run only where r²SCAN+rVV10 gives the slab a gap of over 1.2 eV in all the states concerned.", "search_for_poses": "Poses of the whole molecule were proposed by the learned potential PET-MAD-S 1.6.0 and another learned potential, from 208 starts and by brief heating. DFT relaxed 6 of the lowest. The bound state is the lowest that stayed whole, of those and of the reactions' own starts, and a lower one may exist.", "search_for_reactions": "The sorts of reaction were chosen by rule, from the molecule's groups and the face's sites. Each was searched with the potential PET-MAD (PET-MAD-S 1.6, learned from r²SCAN without spin), with D3(BJ) added, from many docked starts at a few sites of each kind and from the lowest poses, by climbing from half-made bonds and by driving them. A second search with a learned potential proposed further paths. DFT followed the likeliest paths of the likeliest sorts, going by their tops and by how firmly their products are held. A product is its own path's, and a lower one may lie at another site. A saddle has a negative curvature in DFT, and was followed down on both sides. No barrier was searched for between the gas, the bound state and a path's own start. A lower path, or another reaction altogether, may exist.", "warnings": "The optimiser's points go through the program's interface for dynamics, which can warn of a trajectory's energy whenever the search jumps to an unrelated structure. A real change of electronic state at a given structure shows against its single point, and is then listed as a doubt.", "states": "All of these are r²SCAN+rVV10's, unless a key names another method. An atom's number is its place in the cell, and a bonded neighbour is any atom within about 1.3 times the sum of the covalent radii, which at a saddle can be a mere contact. Energies count from the surface before the step, with any arriving gas far away. An imaginary wavenumber is from DFT's curvature along a direction that the optimiser's model gave, so its size is a lower limit. Atoms' moments are Hirshfeld's. A slab's gap and edges are those of the whole thin slab at its k-points, surface states and underside included, so they aren't the material's own. Where a molecule has no bound empty level, its LUMO is a state of its box. The dipole is the whole cell's, and is positive where its positive end is on top. Lists of vibrations hold the other atoms still, and so can give a smaller imaginary one. Positions are those of the molecule and the atoms that hold it, with the vacuum along +z."}, "known_errors": ["This method's transition states missed our check against measurements: r²SCAN+rVV10 put 18 of 19, mostly of small molecules on silicon and metals, lower against the gas than experiments do, and was off by 0.38 eV on average (76% of their mean size, or 3.7 decades in a rate at 250 °C), and rev-vdW-DF2 by 0.30 eV (59%). A second check judged r²SCAN+rVV10's mean errors by pass marks that we fixed beforehand. Its measurements are mostly of small molecules, and its desorptions mostly of weakly bound ones, near 200 K. The 55 free-energy barriers to desorption from metals were 22% off, mostly too high, which passes, but is no better than guessing one value for all (rev-vdW-DF2 was 30% off, mostly too low, and misses). Without Au and Ag r²SCAN+rVV10's error is 32%, which would miss. The 31 on bare oxides and graphite were 18% off, which passes (rev-vdW-DF2 was 29% off, and misses). The 20 prefactors of desorption were 1.5 decades off, mostly too high, which only just passes, but is no better than guessing one value for all. The 16 free-energy barriers to a first reaction on metals were 26% off, mostly too low, which misses (rev-vdW-DF2 was 26% off, mostly too low, and misses). The 14 free-energy barriers to a layer's decomposition on metals were 51% off, mostly too high, which misses, and is no better than guessing one value for all (rev-vdW-DF2 was 50% off, and misses). The worst was four times too high, in a perfect layer that left its fragments no free site, and 3 more layers gave no value. The 10 chances that a precursor reacts at a collision were 4.2 decades off, too high in 8, which misses, and is no better than guessing one value for all (rev-vdW-DF2 was 4.0 decades off, too high in 8, and misses). About half of those references are our estimates from the dose that saturates a face, whereas the calculation is for its best site. The 12 chances that H₂ or CH₄ reacts at a collision with a metal were 1.6 decades off, too high in 12, which passes (rev-vdW-DF2 was 1.0 decades off, too high in 10, and passes). The 43 full layers' densities were 27% off, which misses. On metals the outcome was right for 42 of 43 molecules that react on heating, and 18 of 27 that leave whole, which misses. Another 5 of its slowest cases hadn't ended. No rate was checked for a precursor of Mo, Ru or Hf, on a native oxide, or for any precursor on a layer.", "In r²SCAN+rVV10, 39 bound states moved by 0.02 eV on average (1% of the binding), and by 0.2 eV at most. The tops of 34 fastest reactions moved by 0.11 eV (11% of the barrier): four were lower by 0.1 to 0.5 eV, and three were higher, the worst by 0.8 and 1.2 eV. Once a slower reaction's top fell by 0.5 eV, which made it the fastest. Both searches share their potentials and their rules for sites, so they can miss the same path.", "Outside the rates, energies are electronic ones, extrapolated to no smearing, with no zero-point, thermal or entropy terms and no spin–orbit coupling. They hold for this slab and coverage, and the slab's size wasn't varied for this case.", "The face is one ideal slab, without steps, defects or impurities other than any that its description names, and it carries one such molecule in each cell.", "These are calculated steps on ideal slabs, and no forecast of whether or where a film grows, even where the methods agree. A rule that we built on such steps called 22 of 50 published cases of selective deposition rightly (44%), where always saying “no selectivity” gets 25.", "The Si₂N₂O slab isn't in its lowest form. The values here count from the slab as it was prepared, unless they say otherwise."], "doubts": ["This is one patch of 1.2 nm² of one glass, whose sites differ from each other and from other patches'. Its top has tetrahedra that share an edge, which may be unusually reactive.", "Some of these results are doubtful; see the notes after them."], "binding": {"value": {"quantity": "adsorption energy, which is negative where it binds. With its sign turned it's the barrier to desorption, if none lies in the way of adsorption", "eV": {"r²SCAN+rVV10": -0.57, "HSE06-D3(BJ)": -0.55, "optB88-vdW": -0.57, "rev-vdW-DF2": -0.41}, "agreement": "The slab's 4 methods with dispersion agree on the sign, and span 0.16 eV, or 28% of r²SCAN+rVV10's value."}, "relaxed_poses_above_the_lowest_in_r²SCAN+rVV10_eV": "0.00, 0.01, 0.02, 0.03, 0.05, 0.05. These are the relaxations' own energies, before any search for a lower magnetic state.", "held_by": "1 hydrogen bond between its O and the face's H", "shortest_distances_Å": {"its O to the face's H": 2.24}, "states": {"the surface alone": {"bonded_neighbours_Å": {"Si76": "O78 1.63, N106 1.70, N61 1.77, N70 1.77, Si57 2.40", "H114": "N113 1.01"}, "bader_charges_e": {"Si76": 3.25, "H114": 0.39}, "gap_eV": {"r²SCAN+rVV10": 4.45, "HSE06-D3(BJ)": 5.21}, "band_edges_from_the_vacuum_eV": {"r²SCAN+rVV10": {"highest_filled": -5.58, "lowest_empty": -1.13}, "HSE06-D3(BJ)": {"highest_filled": -6.24, "lowest_empty": -1.03}}, "dipole_e_Å": -0.1}, "the free molecule": {"bonded_neighbours_Å": {"Ru116": "O120 1.68, O117 1.68, O119 1.68, O118 1.68", "O117": "Ru116 1.68", "O120": "Ru116 1.68"}, "bader_charges_e": {"Ru116": 2.42, "O117": -0.61, "O120": -0.61}, "homo_lumo_gap_eV": {"r²SCAN+rVV10": 3.5, "HSE06-D3(BJ)": 4.49}}, "the bound molecule": {"bonded_neighbours_Å": {"Si76": "O78 1.63, N106 1.70, N70 1.77, N61 1.77, Si57 2.40", "H114": "N113 1.01", "Ru116": "O119 1.68, O118 1.68, O120 1.69, O117 1.69", "O117": "Ru116 1.69", "O120": "Ru116 1.69"}, "bader_charges_e": {"Si76": 3.25, "H114": 0.4, "Ru116": 2.42, "O117": -0.64, "O120": -0.64, "sum over the atoms from the gas": -0.09}, "gap_eV": {"r²SCAN+rVV10": 0.04, "HSE06-D3(BJ)": 0.68}, "dipole_e_Å": -0.23}}, "vibrations": {"method": "r²SCAN+rVV10, harmonic, with imaginary wavenumbers written as negative", "moving_atoms": "O4Ru", "zero_point_energy_less_the_reactants_eV": 0.01, "wavenumbers_per_cm": [979, 976, 971, 935, 361, 356, 346, 333, 326, 108, 77, 48, 45, 33, 21]}, "positions_Å": "Si57 8.01 6.42 13.03; N61 8.98 5.15 13.74; N70 6.88 6.46 14.29; Si76 7.71 5.05 14.97; O78 6.75 3.74 14.88; N106 8.29 5.21 16.57; N113 6.33 2.20 17.06; H114 5.92 2.84 17.73; Ru116 5.06 5.91 18.31; O117 5.07 4.41 19.08; O118 3.61 6.72 18.59; O119 6.33 6.84 18.89; O120 5.28 5.70 16.65"}, "reactions": [{"sort": "addition of the face's O–H to its oxo ligand", "equation": "O–H* + RuO₄ → O–RuO₃(OH)*", "reacting_bonds": {"where_the_path's_search_began": "at an OH bonded to one Si, with that group's own hydrogen", "bonds_to_form": ["H105–O118", "Ru116–O104"], "bonds_to_break": ["O104–H105"]}, "outcome": "One saddle was found on the path.", "values": [{"quantity": "barrier, from the bound molecule to the highest saddle", "eV": {"r²SCAN+rVV10": 1.09, "HSE06-D3(BJ)": 1.37, "optB88-vdW": 1.03, "rev-vdW-DF2": 1.01}, "agreement": "The slab's 4 methods with dispersion span 0.36 eV, or 33% of r²SCAN+rVV10's value."}, {"quantity": "energy of the highest saddle, from the reactants apart", "eV": {"r²SCAN+rVV10": 0.51, "HSE06-D3(BJ)": 0.82, "optB88-vdW": 0.46, "rev-vdW-DF2": 0.6}, "agreement": "The slab's 4 methods with dispersion agree on the sign, and span 0.36 eV, or 71% of r²SCAN+rVV10's value."}, {"quantity": "reaction energy with all the products on the surface, from the reactants apart", "eV": {"r²SCAN+rVV10": 0.1, "HSE06-D3(BJ)": 0.3, "optB88-vdW": 0.08, "rev-vdW-DF2": 0.24}, "agreement": "The slab's 4 methods with dispersion agree on the sign, and span 0.22 eV, about a value near zero."}], "notes": ["HSE06-D3(BJ)'s values are less sure, since the program warned of the saddle (gap may close).", "In HSE06-D3(BJ) the atoms' moments differ much from r²SCAN+rVV10's in the path's end."], "states": [{"state": "the path's start", "is": "a minimum", "energy_eV": -0.51, "lengths_Å": {"H105–O118": 2.74, "Ru116–O104": 2.77, "O104–H105": 0.96}, "bonded_neighbours_Å": {"O104": "H105 0.96, Si75 1.65", "H105": "O104 0.96", "Ru116": "O117 1.68, O120 1.69, O119 1.69, O118 1.69", "O118": "Ru116 1.69"}, "bader_charges_e": {"O104": -1.43, "H105": 0.6, "Ru116": 2.44, "O118": -0.68, "sum over the atoms from the gas": -0.08}, "gap_eV": {"r²SCAN+rVV10": 0.3, "HSE06-D3(BJ)": 1.07}, "dipole_e_Å": -0.29}, {"state": "the saddle", "is": "a saddle", "energy_eV": 0.51, "lengths_Å": {"H105–O118": 1.13, "Ru116–O104": 2.25, "O104–H105": 1.3}, "angles_deg": {"O104–H105–O118": 137, "H105–O104–Ru116": 68}, "imaginary_wavenumber_per_cm": 978, "bonded_neighbours_Å": {"O104": "Si75 1.62, Ru116 2.25", "H105": "O118 1.13", "Ru116": "O117 1.68, O119 1.69, O120 1.70, O118 1.83, O104 2.25", "O118": "H105 1.13, Ru116 1.83"}, "bader_charges_e": {"O104": -1.45, "H105": 0.64, "Ru116": 2.39, "O118": -0.94, "sum over the atoms from the gas": -0.33}, "moments_muB": {"cell": 0.0, "Ru116": 0.14, "O120": 0.11}, "gap_eV": {"r²SCAN+rVV10": 0.03, "HSE06-D3(BJ)": 0.08}, "dipole_e_Å": -0.54}, {"state": "the path's end", "is": "a minimum", "energy_eV": 0.1, "lengths_Å": {"H105–O118": 0.97, "Ru116–O104": 1.95, "O104–H105": 2.01}, "bonded_neighbours_Å": {"O104": "Si75 1.64, Ru116 1.95", "H105": "O118 0.97", "Ru116": "O117 1.67, O119 1.70, O120 1.70, O118 1.94, O104 1.95", "O118": "H105 0.97, Ru116 1.94"}, "bader_charges_e": {"O104": -1.32, "H105": 0.61, "Ru116": 2.42, "O118": -1.01, "sum over the atoms from the gas": -0.39}, "gap_eV": {"r²SCAN+rVV10": 0.26, "HSE06-D3(BJ)": 1.06}, "dipole_e_Å": -0.36}], "vibrations_at_its_top": {"method": "r²SCAN+rVV10, harmonic, with imaginary wavenumbers written as negative", "moving_atoms": "H2O5Ru", "zero_point_energy_less_the_reactants_eV": -0.09, "wavenumbers_per_cm": [3402, 1873, 1072, 974, 954, 946, 923, 893, 752, 574, 533, 374, 357, 339, 334, 279, 243, 173, 107, 86, 57, 40, 33, -966]}, "positions_Å": {"the saddle": "Si75 6.42 8.07 14.71; O104 7.30 8.46 16.02; H105 8.22 9.36 16.16; Ru116 6.92 9.79 17.79; O117 6.88 8.35 18.65; O118 8.47 10.19 16.89; O119 5.45 10.15 17.05; O120 7.15 11.01 18.94", "the path's end": "Si75 6.42 8.08 14.70; O104 7.30 8.39 16.05; H105 9.18 8.91 16.51; Ru116 7.11 9.71 17.48; O117 6.69 8.70 18.75; O118 9.02 9.65 17.13; O119 5.68 10.24 16.73; O120 7.59 11.18 18.20"}}, {"sort": "addition of the face's N–H to its oxo ligand", "equation": "N–H* + RuO₄ → N–RuO₃(OH)*", "reacting_bonds": {"where_the_path's_search_began": "at an NH₂ bonded to one Si, with that group's own hydrogen", "bonds_to_form": ["H114–O118", "Ru116–N113"], "bonds_to_break": ["N113–H114"]}, "outcome": "One saddle was found on the path.", "values": [{"quantity": "barrier, from the bound molecule to the highest saddle", "eV": {"r²SCAN+rVV10": 1.36, "HSE06-D3(BJ)": 1.52, "optB88-vdW": 1.3, "rev-vdW-DF2": 1.26}, "agreement": "The slab's 4 methods with dispersion span 0.26 eV, or 19% of r²SCAN+rVV10's value."}, {"quantity": "energy of the highest saddle, from the reactants apart", "eV": {"r²SCAN+rVV10": 0.78, "HSE06-D3(BJ)": 0.97, "optB88-vdW": 0.73, "rev-vdW-DF2": 0.84}, "agreement": "The slab's 4 methods with dispersion agree on the sign, and span 0.24 eV, or 31% of r²SCAN+rVV10's value."}, {"quantity": "reaction energy with all the products on the surface, from the reactants apart", "eV": {"r²SCAN+rVV10": 0.3, "HSE06-D3(BJ)": 0.36, "optB88-vdW": 0.27, "rev-vdW-DF2": 0.38}, "agreement": "The slab's 4 methods with dispersion agree on the sign, and span 0.11 eV, or 37% of r²SCAN+rVV10's value."}], "states": [{"state": "the saddle", "is": "a saddle", "energy_eV": 0.78, "lengths_Å": {"H114–O118": 1.13, "Ru116–N113": 2.25, "N113–H114": 1.38}, "angles_deg": {"N113–H114–O118": 137, "H114–N113–Ru116": 67}, "imaginary_wavenumber_per_cm": 974, "bonded_neighbours_Å": {"N113": "H115 1.02, Si84 1.73, Ru116 2.25", "H114": "O118 1.13", "Ru116": "O120 1.68, O119 1.69, O117 1.69, O118 1.87, N113 2.25", "O118": "H114 1.13, Ru116 1.87"}, "bader_charges_e": {"N113": -1.58, "H114": 0.59, "Ru116": 2.35, "O118": -0.94, "sum over the atoms from the gas": -0.39}, "gap_eV": {"r²SCAN+rVV10": 0.02, "HSE06-D3(BJ)": 0.38}, "dipole_e_Å": -0.45}, {"state": "the path's end", "is": "a minimum", "energy_eV": 0.3, "lengths_Å": {"H114–O118": 0.98, "Ru116–N113": 1.97, "N113–H114": 2.45}, "bonded_neighbours_Å": {"N113": "H115 1.02, Si84 1.74, Ru116 1.97", "H114": "O118 0.98", "Ru116": "O119 1.68, O117 1.68, O120 1.70, O118 2.01, N113 1.97", "O118": "H114 0.98, Ru116 2.01"}, "bader_charges_e": {"N113": -1.46, "H114": 0.63, "Ru116": 2.37, "O118": -1.1, "sum over the atoms from the gas": -0.45}, "gap_eV": {"r²SCAN+rVV10": 0.04, "HSE06-D3(BJ)": 0.66}, "dipole_e_Å": -0.51}]}], "rates": {"about": "Rates are by transition-state theory, from each named method's energies on r²SCAN+rVV10's structures, with a value for each temperature. The spread is the range of the methods' logarithms. rev-vdW-DF2 and optB88-vdW are close kin, so their agreement shows little. Gases are ideal, with their translation, rigid rotation, symmetry number and spin. Calculated vibrations are r²SCAN+rVV10's harmonic ones, of the whole molecule and of the surface's light atoms that it engages. A small imaginary one counts as real, and any under 50 cm⁻¹ is raised to that. Estimated vibrations come from a rule of ours, which turns a gas's rigid motions into soft vibrations and is fitted to calculated ones, so their prefactors are only typical ones. On 919 calculated states, most of them outside that fit, it misses the free energy's thermal part by 12% on average (about 13-fold in a rate at 280 °C), and by far more with bulky ligands, so it's shifted to match a like calculated state where there is one. Every site is taken to cover 0.2 nm², to match the calculated one, to ignore its neighbours and to trap each molecule that strikes it while it's empty. Desorption follows from that by detailed balance. “At once” marks a constant over kT/h, about 10¹³ s⁻¹, where this theory fails and no spread is given. A reaction's rate is how fast an unreacted site is converted for good, if that were its only reaction. A product can fall back until its by-product leaves, or until a further step uses it up, which is assumed to take a second. Only the time that a site spends unreacted is counted, so a rate can exceed that step's. The rate includes the wait for a molecule, so it can't exceed the collisions, and methods that all reach that limit may still differ on the barrier. Tunnelling, other conformers and a weakly bound molecule's free gliding are left out, so the spread isn't the whole error. These are single steps on an ideal face, and not rates of growth.", "celsius": [150, 250, 350, 450], "gas_pressure_Pa": 10, "log10_collisions_with_a_site_per_second": [4.3, 4.3, 4.2, 4.2], "the_whole_molecule": {"vibrations": "calculated", "entropy_of_adsorption_J_per_mol_K_at_250_C_and_1_bar": -139, "desorption": {"log10_prefactor_per_second_at_250_C": 15.3, "arrhenius_activation_energy_eV_at_250_C": {"r²SCAN+rVV10": 0.46, "rev-vdW-DF2": 0.3, "optB88-vdW": 0.46, "HSE06-D3(BJ)": 0.44}, "log10_rate_constant_per_second": {"r²SCAN+rVV10": [9.8, 10.8, 11.5, 12.0], "rev-vdW-DF2": [11.6, 12.3, 12.8, 13.1], "optB88-vdW": [9.8, 10.9, 11.5, 12.0], "HSE06-D3(BJ)": [10.0, 11.0, 11.7, 12.2], "spread": [1.8, 1.5, 1.3, 1.1]}}, "log10_share_of_sites_taken_if_it_did_not_react": {"r²SCAN+rVV10": [-5.5, -6.6, -7.3, -7.8], "rev-vdW-DF2": [-7.3, -8.1, -8.6, -8.9], "optB88-vdW": [-5.5, -6.6, -7.3, -7.8], "HSE06-D3(BJ)": [-5.7, -6.8, -7.5, -8.0], "spread": [1.8, 1.5, 1.3, 1.1]}}, "reactions": [{"equation": "O–H* + RuO₄ → O–RuO₃(OH)*", "note": "By r²SCAN+rVV10 at 150 °C its product mostly falls back, so its rate rests on the assumed further step, and would be higher if that is quicker.", "vibrations": "calculated", "over_its_transition_state_from_the_bound_molecule": {"log10_prefactor_per_second_at_250_C": 11.8, "arrhenius_activation_energy_eV_at_250_C": {"r²SCAN+rVV10": 0.97, "rev-vdW-DF2": 0.9, "optB88-vdW": 0.91, "HSE06-D3(BJ)": 1.25}, "log10_rate_constant_per_second": {"r²SCAN+rVV10": [0.3, 2.5, 3.9, 5.0], "rev-vdW-DF2": [1.1, 3.1, 4.5, 5.5], "optB88-vdW": [1.0, 3.0, 4.4, 5.4], "HSE06-D3(BJ)": [-3.2, -0.3, 1.6, 3.0], "spread": [4.3, 3.4, 2.9, 2.5]}}, "log10_reverse_rate_constant_per_second": {"r²SCAN+rVV10": [10.0, 10.7, 11.1, 11.5], "rev-vdW-DF2": [10.7, 11.2, 11.6, 11.9], "optB88-vdW": [10.4, 11.0, 11.5, 11.8], "HSE06-D3(BJ)": [8.7, 9.6, 10.3, 10.8], "spread": [2.0, 1.6, 1.3, 1.1]}, "log10_rate_of_first_reaching_its_product_per_site_per_second": {"r²SCAN+rVV10": [-5.2, -4.1, -3.4, -2.8], "rev-vdW-DF2": [-6.2, -5.0, -4.1, -3.4], "optB88-vdW": [-4.5, -3.6, -2.9, -2.4], "HSE06-D3(BJ)": [-8.9, -7.1, -5.9, -4.9], "spread": [4.4, 3.5, 3.0, 2.5]}, "log10_rate_per_site_per_second_if_it_were_the_only_reaction": {"r²SCAN+rVV10": [-15.2, -14.8, -14.5, -14.3], "rev-vdW-DF2": [-16.9, -16.2, -15.7, -15.3], "optB88-vdW": [-15.0, -14.6, -14.4, -14.2], "HSE06-D3(BJ)": [-17.5, -16.7, -16.1, -15.7], "spread": [2.5, 2.1, 1.7, 1.5]}}, {"equation": "N–H* + RuO₄ → N–RuO₃(OH)*", "note": "By r²SCAN+rVV10 at 150 °C its product mostly falls back, so its rate rests on the assumed further step, and would be higher if that is quicker.", "vibrations": "calculated and estimated", "over_its_transition_state_from_the_bound_molecule": {"log10_prefactor_per_second_at_250_C": 11.4, "log10_rate_constant_per_second": {"r²SCAN+rVV10": [-3.3, -0.5, 1.4, 2.8], "rev-vdW-DF2": [-2.1, 0.5, 2.2, 3.5], "optB88-vdW": [-2.6, 0.1, 1.9, 3.2], "HSE06-D3(BJ)": [-5.2, -2.0, 0.1, 1.7], "spread": [3.1, 2.5, 2.1, 1.8]}}, "log10_rate_per_site_per_second_if_it_were_the_only_reaction": {"r²SCAN+rVV10": [-17.6, -16.8, -16.2, -15.7], "rev-vdW-DF2": [-18.6, -17.5, -16.8, -16.3], "optB88-vdW": [-17.3, -16.5, -15.9, -15.5], "HSE06-D3(BJ)": [-18.3, -17.4, -16.7, -16.2], "spread": [1.3, 1.0, 0.9, 0.8]}}]}, "notes_on_the_results": {"doubts": ["In r²SCAN+rVV10 the bound molecule closes the slab's gap, so part of an electron has probably moved between them, and the binding may depend more than usual on the cell and the functional."]}, "run_times": ["placing of the adsorbate's starts, by geometry alone: 2 s on 4 vCPUs (AMD EPYC).", "relaxations with a learned potential, and not DFT, 2 runs (120 atoms): 1 to 26 s each on one shared H100.", "anneals by molecular dynamics, and relaxations with a learned potential, and not DFT, 3 runs (120 atoms): 32 to 54 s each on one shared H100.", "search for poses with the learned potential PET-MAD-S 1.6.0 and D3 (120 atoms): 1,345 s on 16 vCPUs (AMD EPYC).", "r²SCAN+rVV10 relaxation, with the learned potential PET-MAD choosing the steps, 11 runs (115 to 120 atoms): 38 to 173 s each on 16 vCPUs (AMD EPYC, Intel Xeon).", "r²SCAN+rVV10 single point, with a search for lower electronic states, 15 runs (115 to 120 atoms): 38 to 690 s each on 16 vCPUs (AMD EPYC, Intel Xeon).", "r²SCAN+rVV10 relaxation of a molecule in the DFT code, with the learned potential PET-MAD choosing the steps (5 atoms): 27 s on 8 vCPUs (AMD EPYC).", "r²SCAN+rVV10 single point of a molecule in the DFT code, with a search for lower electronic states (5 atoms): 35 s on 8 vCPUs (AMD EPYC).", "search for the step's paths with the learned potential PET-MAD and D3(BJ), 2 runs (120 atoms): 2,012 to 3,540 s each on 16 vCPUs (Intel Xeon).", "first guesses at the step's saddles with the learned potential PET-MAD and D3(BJ), 2 runs (120 atoms): 498 to 586 s each on 16 vCPUs (AMD EPYC).", "searches for saddles and their ends with a learned potential, and not DFT, 6 runs (120 atoms): 21 to 211 s each on one shared H100.", "turning groups about their bonds, with no energies, 2 runs: 4 s each on 4 vCPUs (AMD EPYC).", "checks of the proposed structures with the learned potential PET-MAD and D3(BJ), 2 runs (120 atoms): 185 to 309 s each on 8 vCPUs (AMD EPYC).", "r²SCAN+rVV10 search for saddles and their ends in the DFT code, with the learned potential PET-MAD choosing the steps, 3 runs (120 atoms): 2,515 to 4,576 s each on 32 vCPUs (Intel Xeon).", "rev-vdW-DF2 single point of a molecule in the DFT code, with a search for lower electronic states (5 atoms): 14 s on 8 vCPUs (AMD EPYC).", "optB88-vdW single point of a molecule in the DFT code, with a search for lower electronic states (5 atoms): 13 s on 8 vCPUs (AMD EPYC).", "HSE06-D3(BJ) single point of a molecule in the DFT code, with a search for lower electronic states (5 atoms): 16 s on 8 vCPUs (AMD EPYC).", "rev-vdW-DF2 single point, with a search for lower electronic states, 2 runs (115 to 120 atoms): 25 to 430 s each on 16 vCPUs (AMD EPYC, Intel Xeon).", "optB88-vdW single point, with a search for lower electronic states, 2 runs (115 to 120 atoms): 29 to 188 s each on 16 vCPUs (AMD EPYC, Intel Xeon).", "HSE06-D3(BJ) single point, with a search for lower electronic states (115 atoms): 16 s on one H200.", "rev-vdW-DF2 single points on 3 structures in the DFT code, with a search for lower electronic states, 2 runs (120 atoms): 215 to 339 s each on 16 vCPUs (AMD EPYC).", "optB88-vdW single points on 3 structures in the DFT code, with a search for lower electronic states, 2 runs (120 atoms): 570 to 572 s each on 16 vCPUs (Intel Xeon).", "HSE06-D3(BJ) single points on 3 structures in the DFT code, with a search for lower electronic states, 2 runs (120 atoms): 1,012 to 1,098 s each on 16 vCPUs (AMD EPYC).", "r²SCAN+rVV10 force constants by finite differences in the DFT code, 7 runs (115 to 120 atoms): 240 to 2,590 s each on 16 vCPUs (AMD EPYC, Intel Xeon).", "r²SCAN+rVV10 force constants by finite differences in the DFT code (5 atoms): 96 s on 8 vCPUs (AMD EPYC).", "HSE06-D3(BJ) single point, with a search for lower electronic states (120 atoms): 139 s on 16 vCPUs (AMD EPYC)."]}